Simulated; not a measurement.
{"property": "adsorption energy", "adsorbate": "OH", "adsorbate_name": "hydroxyl radical", "adsorbate_formula": "HO", "surface": "TiN(111), with a full layer of NH in the places of the next N", "series": ["Adsorption of OHx on TiN(111), with a full layer of NH in the places of the next N, changing the number of H", "Adsorption of the radicals CH3, NH2, OH and F on TiN(111), with a full layer of NH in the places of the next N, changing the element", "Adsorption of OH on NHx-ended nitrides, changing the nitride", "Adsorption of OH on TiN(111), changing how the surface is ended"], "definition": "The energy of the slab with one adsorbate, less those of the relaxed clean slab and the free adsorbate, so that a negative one means binding. It has no zero-point, thermal or spin–orbit term.", "method": "Plane-wave PAW DFT, with a dipole correction and Gaussian smearing of 0.2 eV, extrapolated to none. r²SCAN+rVV10 relaxed the slabs at a cutoff of 570 eV with a shifted 2×2 mesh, and their energies are single points with a shifted 3×3 mesh. rev-vdW-DF2, vdW-DF2 and RPBE each relaxed the lowest structure and its references again, with no search of its own (so a looser form may be lower in it) and with the slab scaled to its own lattice, at 510 eV (570 for vdW-DF2). The free adsorbate is in a box, at Γ with 0.01 eV of smearing. The DFT code's cutoffs are the middle of a smooth edge, and its single points have its search for lower electronic states. The slab's runs have no spin, and that with the adsorbate was tested for a magnetic state.", "slab": "The slab was cut from the bulk crystal, with 7 atomic layers, of which 4 are Ti. The lowest 3 are held at the bulk's places. A held layer of O covers its back. Its cell has 48 Ti, 48 N, 12 H and 12 O, and one adsorbate on one side, which is 1.08 per nm².", "search": "The learned potential PET-MAD with D3 and another learned potential proposed poses from 208 starts and 24 further moves. DFT took a few steps in 11 trials, and went on to relax 5. The search was for the whole molecule, and didn't look for its reactions, whose products may lie much lower. Starts were put in contact, so a barrier may lie between the gas and a structure here.", "known_errors": "This sort of face wasn't checked against measurements. On others r²SCAN+rVV10 mostly bound small adsorbates too strongly, with mean errors of 23% for atoms, radicals and CO on bare metals, 31% for other molecules there and 41% on bare conducting compounds. Against the RPA on its own structures, on Cu, Ru, Mo and TiN, r²SCAN+rVV10 bound molecules more strongly by 0.42 eV on average (44%, in 38 cases), and atoms and radicals by 0.45 eV (12%, in 17). rev-vdW-DF2 did so by 21% and 13%. In 70 random cases, two searches that were at least as thorough as this one differed by over 0.05 eV in five (by up to 1.2 eV, or about 50%), and in a sixth only one of them found a minimum with the molecule whole. So a lower structure is missed in a few per cent or more. In 25 cases, 1.3 to 2 times the area moved the energy by 0.02 eV on average (1%), and 0.19 at most. On ten metallic faces two more held layers moved CO's and O's energies by 0.06 eV on average (2%), and by 0.13 at most.", "notes": ["The full, ordered layer is an idealised ending."], "adsorption_energy_eV": {"r²SCAN+rVV10": -2.94, "rev-vdW-DF2": -2.91, "vdW-DF2": -3.42, "RPBE": -2.85}, "agreement": "The 4 functionals agree on the sign. They span 0.57 eV, or 19% of r²SCAN+rVV10's value.", "in_r²SCAN+rVV10": {"geometry": {"about": "A bond here is a distance within 0.4 Å of the sum of two covalent radii, or 0.3 Å with H.", "binding": "Its O is bonded to 1 Ti of the surface. Within the slab 3 Ti–N bonds opened.", "bonds_to_the_surface": {"adsorbate O to surface Ti (which had 6 N among its neighbours)": {"ang": [1.82], "bond_index_ICOBI": [0.99]}}, "height_of_its_lowest_O_over_the_outermost_N_ang": 2.51, "its_most_changed_bonds_free_and_adsorbed_ang": {"O–H": [[0.973, 0.957]]}, "largest_move_in_the_slab_but_for_H_ang": {"Ti": 1.79}, "shortest_distance_to_its_periodic_images_ang": 9.7}, "parts_of_the_energy_eV": {"straining_the_slab": 2.86, "straining_the_adsorbate": 0.01, "joining_the_two_in_those_shapes": -5.81}, "rVV10's_term_within_the_whole_eV": 0.02, "bader_charges_e": {"net_on_the_adsorbate's_atoms": -0.62, "at_its_closest_bonds_before_and_after": {"adsorbate O": [-0.56, -1.21], "surface Ti (which had 6 N among its neighbours)": [2.0, 2.16]}}, "dipole_of_the_free_adsorbate_debye": 1.64, "work_function_clean_and_covered_eV": [2.49, 2.5], "d_band_centre_of_the_clean_site_from_the_fermi_level_eV": {"Ti": 1.08}, "moments_muB": {"free_adsorbate": 1.0, "clean_slab": 0.0, "slab_with_the_adsorbate": 0.0, "of_which_on_the_adsorbate_by_hirshfeld": 0.0}, "vibrations": {"about": "Harmonic and unscaled. The slab is fixed but for atoms bonded to the adsorbate (unless 6.5 or more times as heavy as their partner), so some modes are partly the slab's. The zero-point change is with all of it fixed. The adsorbed list has only modes with over 12% of their kinetic energy on the adsorbate. Modes against the surface are rough, and those under 100 cm⁻¹ aren't listed.", "free_per_cm": [3716], "adsorbed_per_cm": [3900, 717, 414, 320, 211, 141, 135, 107], "change_of_zero_point_energy_on_adsorption_eV": 0.09}, "other_relaxed_structures": [{"binding": "Its O is bonded to 3 Ti of the surface, in a hollow with no atom of the next layer beneath it. Within the slab 5 Ti–N bonds opened.", "closest_bonds": ["adsorbate O to surface Ti (which had 6 N among its neighbours), 2.00 Å", "adsorbate O to surface Ti (which had 6 N among its neighbours), 2.15 Å"], "energy_from_the_same_zero_eV": -2.26}, {"binding": "It has become H2O (with H from the slab, with no bond to the surface). Within the slab 1 N–H bond opened.", "energy_from_the_same_zero_eV": -2.95}], "structure": {"about": "In Å, from the slab's nearest atom, with z along the outward normal.", "cell_ang": [[10.347, 0.0, 0.0], [-5.174, 8.961, 0.0], [0.0, 0.0, 27.0]], "adsorbate": ["O 0.05 0.00 1.82", "H -0.63 0.06 2.50"], "nearest_atoms_of_the_slab": ["Ti 0.00 0.00 0.00", "H 2.42 0.00 0.27", "H -1.22 -2.12 0.25", "H -1.23 2.12 0.25", "N 1.83 0.00 -0.56", "N -0.92 1.58 -0.55", "N -0.92 -1.58 -0.56", "H -3.47 -0.01 0.28", "H 1.71 2.97 0.28", "H 1.71 -2.99 0.28", "N 0.87 1.52 -3.04", "N -1.76 0.00 -3.04", "N 0.87 -1.52 -3.04"]}}, "as_the_other_functionals_relaxed_it": {"rev-vdW-DF2": {"lattice_longer_by_percent": 0.1, "bond_from_its_O_to_Ti_ang": 1.83}, "vdW-DF2": {"lattice_longer_by_percent": 2.5, "bond_from_its_O_to_Ti_ang": 1.85}, "RPBE": {"lattice_longer_by_percent": 1.2, "bond_from_its_O_to_Ti_ang": 1.85}}, "orbital_levels_from_the_vacuum_eV": {"about": "An empty level within 1.2 eV of the vacuum is left out.", "r²SCAN+rVV10": {"free_adsorbate": {"highest_filled": -7.69, "lowest_empty": -5.34}}}, "runs_below": "They are those on the slab with its adsorbate, and any that ran out of memory. The references' had like inputs, and are left out with their warnings. The first steps were stopped after six on purpose, which the DFT code can call a failure.", "run_times": ["relaxations with a learned potential, and not DFT (122 atoms): 25 s on one shared H100.", "search for poses with the learned potential PET-MAD-S 1.6.0 and D3 (122 atoms): 709 s on 16 vCPUs (AMD EPYC).", "r²SCAN+rVV10 first steps from several poses in the DFT code, 4 runs (122 atoms): 172 to 748 s each on 8 vCPUs (AMD EPYC, Intel Xeon).", "r²SCAN+rVV10 relaxation, 2 runs (122 atoms): 111 to 217 s each on 8 vCPUs (AMD EPYC).", "r²SCAN+rVV10 forces at displaced structures, for vibrations, in the DFT code (122 atoms): 1,342 s on 8 vCPUs (AMD EPYC).", "r²SCAN+rVV10 single point (122 atoms): 1,027 s on 16 vCPUs (AMD EPYC).", "r²SCAN+rVV10 single point, 2 runs (122 atoms): 470 to 498 s each on 8 vCPUs (AMD EPYC).", "rev-vdW-DF2 relaxation (122 atoms): 190 s on 8 vCPUs (AMD EPYC).", "rev-vdW-DF2 single point (122 atoms): 110 s on 8 vCPUs (AMD EPYC).", "vdW-DF2 relaxation (122 atoms): 215 s on 8 vCPUs (AMD EPYC).", "vdW-DF2 single point (122 atoms): 166 s on 8 vCPUs (AMD EPYC).", "RPBE relaxation (122 atoms): 114 s on 8 vCPUs (AMD EPYC).", "RPBE single point (122 atoms): 88 s on 8 vCPUs (AMD EPYC)."]}